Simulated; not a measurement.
{"formula": "LiAgCl4", "space_group": "C2/c", "property": "Bader charges", "method": {"name": "r²SCAN+rVV10, with Bader's analysis of the density", "program": "our DFT code", "known_error": "In our tests on over 100 crystals, our DFT code's and VASP's mean charges of an element differed by 0.01 e in the median, and by about 0.3 e at most, in perchlorates, where our DFT code's match a calculation with all the electrons."}, "notes": ["A Bader charge is not an oxidation state: in a salt it's usually smaller, and in an alloy it also counts how the atoms share the space.", "Our own script averages the atoms' charges, and gives any maximum of the density on a bond between two like atoms of a non-metal or metalloid to those atoms."], "caution": "The crystal's structure or ground state is in some doubt; see the notes after the results.", "values": {"mean_charges_e": {"Li": 0.91, "Ag": 0.93, "Cl": -0.46}, "mean_basin_volumes_Å3": {"Li": 3.6, "Ag": 15.6, "Cl": 28.2}}, "structure": {"cell": {"a": 12.552, "b": 3.787, "c": 12.467, "beta": 117}, "sites": [["Li", "4e", 0, 0.4486, 0.25], ["Ag", "4a", 0, 0, 0], ["Cl", "8f", 0.1148, 0.0371, 0.8975], ["Cl", "8f", 0.1348, 0.3645, 0.1519]], "relaxed_in": "r²SCAN+rVV10", "starting_structure": "a calculated one, made by putting other elements into a structure from the Materials Project or the Crystallography Open Database and relaxing it with the learned potential PET-OMat"}, "ground_state": {"method": "r²SCAN+rVV10", "program": "our DFT code", "energy_above_hull_meV_per_atom": 17, "magnetic_order": "none"}, "notes_on_the_results": {"notes": ["The remaining notes are on the crystal's structure and ground state.", "At its size, the gap in r²SCAN+rVV10 is typically 20 to 40% too narrow, by our tests, and can be under half the real one."]}, "run_times": {"this_property": ["Our DFT code, r²SCAN+rVV10 single point with Bader charges (12 atoms, 180 k-points): 10 s on 16 vCPUs (Intel Xeon)."]}}